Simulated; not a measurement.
{"formula": "NaDySe2", "space_group": "R-3m", "property": "point defect", "of": {"defect": "F on Se's site"}, "method": {"name": "HSE06 supercell at one k-point, with the atoms held where r²SCAN+rVV10 left them after a search in PBEsol, and corrected for its size", "program": "VASP 6.6.1, with our DFT code for the band gap and the permittivities, and pydefect 0.10.1 for the correction"}, "notes": ["Charges from +1 to −1 were calculated, in a supercell of 48 atoms whose images lie 11.0 Å apart. There, at one mean-value k-point, away from Γ, VASP relaxed ten defect structures with PBEsol, and then, with r²SCAN+rVV10, the best at each charge that the defect held. A relaxation stops, often at its first step in the second functional, once it is predicted to gain under 4 meV more in the first or 8 meV in the second, and that gain is counted. One that runs out of steps may have up to 50 meV left. The size correction (after Kumagai and Oba) uses a static permittivity of 8.8 to 15.2 by axis.", "Only the nearest neighbours are listed, so longer bonds may be left out.", "The remaining notes are on the crystal's structure and ground state.", "Dy is calculated as trivalent, with its 4f electrons held in the core, so their moment and levels are left out. Its PAW file is pslibrary's, regenerated with an added f projector that was set by agreement with VASP.", "The gap in r²SCAN+rVV10 is usually too narrow, but the 4f levels that are left out, above all Pr's and Tb's, can really lie inside a wide gap, and make the real one narrower still."], "caution": "Some of these results are doubtful; see the notes after them.", "structure": {"cell": {"a": 4.103, "c": 20.584}, "sites": [["Na", "3a", 0, 0, 0], ["Dy", "3b", 0, 0, 0.5], ["Se", "6c", 0, 0, 0.2442]], "relaxed_in": "r²SCAN+rVV10", "starting_structure": "a calculated one from the Materials Project"}, "values": {"host_band_gap_eV": 2.62, "stable_charges": [1, 0], "transition_levels": [{"charges": "+1/0", "above_valence_band_eV": 2.58, "below_conduction_band_eV": 0.04, "kind": "shallow donor"}]}, "ground_state": {"method": "r²SCAN+rVV10", "program": "our DFT code", "energy_above_hull_meV_per_atom": 0, "magnetic_order_without_4f_moments": "none"}, "notes_on_the_results": {"notes": ["VASP then ran HSE06 on two of the defect's structures and on the perfect cell, with the atoms held. Those are the states that were stable in r²SCAN or might become so, and the hybrid hasn't tested any other charge. The valence-band top is the perfect cell's highest level, moved by r²SCAN's step from its k-point to the true top, and the gap of 2.6 eV is HSE06's by our DFT code. The 4f electrons of Dy are held in the core, so any band edge, level or trapping that they would bring is left out.", "As the Fermi level rises through the gap, the defect's charge goes from +1 to 0. (+1/0) is shallow: no deeper state of its electron was found, and a hydrogen-like model with a calculated band mass of 0.48 free-electron masses binds it by roughly 0.04 eV. No negative state was found to be stable in the gap.", "Counting from the valence-band top, the study from r²SCAN+rVV10's energies, in the same gap, has (+1/0) shallow, about 0.04 eV from the conduction-band bottom by a hydrogen-like model.", "At a charge of +1, it has 3 Dy at 2.42 to 2.46 Å, where Se had 3 Dy at 2.86 Å and 3 Na at 3.00 Å (of which 3 Na are now 3.77 to 3.82 Å away), and lies 0.9 Å off the site.", "In HSE06 some of the charge is in a band at a charge of 0, so that state is left out.", "At a charge of −1 the extra electrons spread widely from each of the search's usual starting structures that settled in PBEsol, whose conduction band lies too low. So four distorted starting structures were relaxed again at a k-point where that band lies 0.29 eV higher. None gave a settled structure with those electrons localised in the gap. A DX centre isn't ruled out.", "These further numbers aren't settled. A state at a charge of 0 isn't counted, since some of the charge is in a band. If it is counted, then by HSE06's own states, at +1 and 0, (+1/0) lies 0.06 eV inside the conduction band. The energy of so spread an electron depends on the cell. At its one k-point, the perfect crystal's lowest empty level lies 0.27 eV above the conduction-band bottom, and the electron gains up to 0.11 eV by exchange with itself.", "A shallow level's depth isn't the hybrid's own, since the model takes its mass and permittivity from the study in r²SCAN. HSE06 often makes so wide a gap too narrow, by a few tenths of an eV or, in the widest, by over 2 eV, so levels may lie further from one edge or both than is given, and one just inside the true gap may be missed."], "on_the_method": {"known_error": "Twenty donors' levels were 0.13 eV from measured ones on average, but the eight deeper than 0.1 eV were 0.3 off and the worst 1.2."}}, "run_times": {"this_property": ["Our DFT code, r²SCAN single point, 2 runs (4 atoms): 6 s (108 k-points) and 8 s (400 k-points) on 4 vCPUs (AMD EPYC).", "Our DFT code, r²SCAN single point with band energies, 3 runs (4 atoms): from 6 s (108 k-points, bands at 8 k-points) to 7 s (196 k-points, bands at 4 k-points) on 4 vCPUs (AMD EPYC), summing to 20 s.", "Our DFT code, HSE06 single point (4 atoms, 108 k-points): 13 s on 16 vCPUs (AMD EPYC).", "Our DFT code, r²SCAN DFPT Γ-point phonons, permittivity and Born charges with their ground state (4 atoms, 108 k-points, 864-point k-mesh for the field's response in a reduced basis, 1,176-point k-mesh for the sum of the electric susceptibility): 4.5 min on 4 vCPUs (AMD EPYC).", "pydefect, finite-size charge corrections, 10 runs: 2 to 3 s each on 4 vCPUs, summing to 25 s.", "Its runs, timed or not, include those on the perfect crystal, and the semilocal search for the defect's structures."]}}